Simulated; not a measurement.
{"formula": "LaTa2N4", "space_group": "Cmcm", "property": "Bader charges", "method": {"name": "r²SCAN, with Bader's analysis of the density", "program": "our DFT code", "known_error": "In our tests on over 100 crystals, our DFT code's and VASP's mean charges of an element differed by 0.01 e in the median, and by about 0.3 e at most, in perchlorates, where our DFT code's match a calculation with all the electrons."}, "notes": ["Sites are numbered by element in the order of the structure's list, and are given only where an element's atoms differ by 0.05 e or more.", "A Bader charge is not an oxidation state: in a salt it's usually smaller, and in an alloy it also counts how the atoms share the space.", "Our own script averages the atoms' charges, and gives any maximum of the density on a bond between two like atoms of a non-metal or metalloid to those atoms.", "Electrons between the atoms, as in an electride, count as an atom's unless the density has a maximum there.", "The values leave out spin–orbit coupling."], "values": {"mean_charges_e": {"La": 1.86, "Ta": 2.45, "N": -1.69}, "charges_of_unlike_sites_e": {"N1": -1.78, "N2": -1.61, "N3": -1.69}, "mean_basin_volumes_Å3": {"La": 16.7, "Ta": 10.3, "N": 12.4}}, "structure": {"cell": {"a": 3.192, "b": 10.326, "c": 10.561}, "sites": [["La", "4c", 0, 0.1163, 0.25], ["Ta", "8f", 0, 0.3707, 0.0651], ["N", "4a", 0, 0, 0], ["N", "4c", 0, 0.4264, 0.25], ["N", "8f", 0, 0.2632, 0.6053]], "relaxed_in": "r²SCAN", "starting_structure": "a calculated one from the Alexandria database"}, "ground_state": {"method": "r²SCAN", "program": "our DFT code", "energy_above_hull_meV_per_atom": 4, "magnetic_order": "none"}, "run_times": {"this_property": ["Our DFT code, r²SCAN single point with Bader charges (14 atoms, 576 k-points): 15 s on 16 vCPUs (AMD EPYC)."]}}